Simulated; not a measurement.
{"formula": "Pb4FeSb6S14", "space_group": "P2_1/c", "property": "the elastic constants, and the bulk, shear and Young's moduli, in a hybrid", "method": {"name": "small strains in a hybrid, starting from the crystal as relaxed in HSEsol", "program": "dft", "run_in": "HSEsol", "as_run": ["The DFT code strained the relaxed crystal in HSEsol. Its stresses aren't corrected for its coarse k-mesh, since we make no such correction for a magnetic insulator."], "in_general": "The crystal is strained slightly along each independent direction, in the hybrid that relaxed it and its own magnetic order. Each cell's atoms are relaxed on a coarse k-mesh, and r²SCAN's change of stress on a fine one corrects for that, except in a magnetic or correlated insulator, or where a strain nearly closes r²SCAN's gap. The moduli are Hill's means at 0 K. The DFT code relaxes the crystal and each strained cell's atoms, and gives the stresses. Our own scripts combine them and fit the constants."}, "notes": ["The DFT code strained the relaxed crystal in HSEsol. Its stresses aren't corrected for its coarse k-mesh, since we make no such correction for a magnetic insulator."], "structure": {"cell": {"a": 3.996, "b": 19.027, "c": 15.565, "beta": 91.77}, "sites": [["Pb", "4e", 0.0335, 0.1388, 0.1813], ["Pb", "4e", 0.0603, 0.2406, 0.4245], ["Fe", "2a", 0, 0, 0], ["Sb", "4e", 0.3848, 0.6591, 0.8705], ["Sb", "4e", 0.3732, 0.5509, 0.1028], ["Sb", "4e", 0.4018, 0.0605, 0.8172], ["S", "4e", 0.0162, 0.6042, 0.5828], ["S", "4e", 0.0281, 0.0069, 0.2847], ["S", "4e", 0.0521, 0.1025, 0.5016], ["S", "4e", 0.0895, 0.2016, 0.7212], ["S", "4e", 0.4269, 0.7308, 0.4489], ["S", "4e", 0.448, 0.6602, 0.1837], ["S", "4e", 0.477, 0.5446, 0.4053]], "relaxed_in": "HSEsol", "starting_structure": "a measured one from the Crystallography Open Database"}, "values": {"bulk_modulus_in_GPa": 35, "shear_modulus_in_GPa": 18, "Young's_modulus_in_GPa": 46}, "notes_on_the_results": {"notes": ["Elastic constants in GPa (atoms relaxed under strains of about 1%, x along a and y in the plane of a and b): C₁₁ = 61.7, C₁₂ = 20.7, C₁₃ = 31.5, C₂₂ = 55.4, C₂₃ = 20.4, C₃₃ = 57.0, C₄₄ = 22.5, C₅₅ = 25.4, C₆₆ = 12.2, C₁₅ = 7.9, C₂₅ = 3.0, C₃₅ = 1.1, C₄₆ = 0.3.", "A polycrystal, by Hill's mean: bulk modulus 35.0 GPa, shear modulus 17.9 GPa, Young's modulus 45.9 GPa, Poisson's ratio 0.28."]}, "run_times": {"this_calculation": ["HSEsol relaxation in a fixed cell for the elastic constants, 9 runs (50 atoms, 4 k-points, spin-polarised): from 2.5 h (5 steps) to 6.1 h (10 steps) on 32 vCPUs, summing to 36 h."]}}